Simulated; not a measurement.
{"material": "amorphous Zn₈₀Zr₂₀ oxide", "family": "amorphous oxide semiconductors", "design": {"base": "Zn", "second": "Zr", "second_percent": 20, "third": null, "third_percent": 0, "fourth": null, "fourth_percent": 0}, "nominal_atomic_percent": {"O": 54.55, "Zn": 36.36, "Zr": 9.09}, "method": "One cell of this glass, which learned potentials quenched from the melt and DFT then relaxed. One cell's values scatter about the glass's. Springs kept the hot anions from pairing. So fast a quench leaves more disorder than a real glass has, and the composition may really crystallise or unmix. VASP then calculated the cells in r²SCAN+rVV10 at one k-point, without spin. A cell counts as relaxed if no force is over 0.15 eV/Å. A learned potential proposes how the ions follow a strain or a field, and directions in which it slides are pinned. That can leave one cell's modulus a fifth too high. The moduli are Voigt's averages, an upper bound. Neighbours are counted within 1.32 times the cation's usual distance to its three nearest anions, and their means are over the cations. The mean bond length averages each kind of bond's median. The formation energy is from the elements' crystals and molecules, whose runs had their own cutoff and k-meshes, with no correction. The electrons' responses are plain r²SCAN's. The spectrum is of independent electrons on a finer mesh, with the empty bands raised by HSE06's shift. Tauc's line is fitted where α is 30,000 to 200,000 per cm, and no gap is given where it ends well below the cells' lowest transitions. The index is at 633 nm, from ε∞ in a finite field, with that spectrum's dispersion.", "check_against_measurements": {"summary": "Against measurements on dense films and bulk glasses of oxides and oxynitrides, this method's mean error, and its root-mean-square error in a change, were: density 1% low and 5% (45 cases); Young's modulus 18% low and 21% (29 cases); index 1% high and 3% (34 cases); dielectric constant κ 3% low and 37% (76 cases); Tauc gap 13% low and 23% (31 cases, and 1 with no value). Over amorphous materials of all sorts, they were 1% high and 2% for 50 bond lengths, and 1% high and 13% for 53 coordination numbers. No formation energy or thermal conductivity was compared.", "properties": {"density": {"bar": "met", "least_change_taken_as_resolved": "12%"}, "Young's modulus": {"bar": "missed, with an error in a change of 21% (23% among films), against a bar of 11% and 64% for predicting no change", "least_change_taken_as_resolved": "26%"}, "refractive index": {"bar": "missed, with an error in a change of 4.1% among films, against a bar of 3.5% and 19% for predicting no change", "least_change_taken_as_resolved": "7%"}, "dielectric constant κ": {"bar": "missed, with an error in a change of 37% (45% among films), against a bar of 15% and 90% for predicting no change", "least_change_taken_as_resolved": "57%"}, "mean bond length": {"bar": "missed, with an error in a change of 2.7% among films, against a bar of 2% and 22% for predicting no change", "least_change_taken_as_resolved": "4%"}, "mean coordination number": {"bar": "missed, with an error in a change of 13% (15% among films), against a bar of 10% and 69% for predicting no change", "least_change_taken_as_resolved": "17%"}}}, "atoms_in_the_cell": {"O": 54, "Zn": 36, "Zr": 9}, "density_g_per_cm3": 5.441, "youngs_modulus_gpa": 98.462, "mean_coordination": 4.489, "mean_bond_length_angstrom": 2.014, "formation_energy_ev_per_atom": -2.1, "bulk_modulus_gpa": 118.23, "shear_modulus_gpa": 36.168, "failures": [], "structure_from_the_learned_potential": {"cubic_cell_side_angstrom": 10.732, "positions_angstrom": {"O": [[8.786, 1.016, 1.419], [10.351, 2.823, 5.426], [6.291, 2.905, 2.135], [0.459, 1.495, 7.423], [2.73, 10.419, 2.726], [1.811, 0.833, 10.126], [7.17, 10.304, 9.325], [4.196, 3.04, 10.423], [1.372, 7.746, 4.882], [4.712, 0.059, 0.664], [0.441, 10.368, 5.163], [9.513, 6.437, 4.323], [1.601, 6.877, 8.026], [4.456, 9.002, 8.531], [2.646, 3.607, 8.057], [2.263, 8.676, 0.066], [1.06, 3.699, 0.207], [3.948, 6.436, 9.779], [6.084, 5.068, 10.53], [8.718, 0.629, 4.17], [5.118, 1.719, 7.795], [1.399, 5.048, 5.909], [10.731, 9.195, 2.359], [10.144, 4.373, 8.005], [5.209, 3.527, 5.46], [1.099, 4.675, 3.087], [7.355, 5.283, 5.23], [8.902, 4.155, 0.202], [5.872, 7.53, 4.946], [4.37, 6.539, 7.097], [1.491, 9.697, 7.697], [7.943, 8.501, 3.803], [7.683, 6.111, 2.052], [9.06, 3.401, 2.757], [3.628, 2.743, 2.758], [2.589, 1.727, 5.483], [0.572, 1.692, 2.518], [7.356, 2.27, 9.293], [6.93, 7.583, 7.409], [3.065, 5.735, 1.538], [7.946, 2.054, 6.487], [3.605, 9.234, 5.441], [10.537, 6.749, 1.244], [9.121, 10.507, 7.57], [6.739, 7.911, 10.039], [6.478, 10.088, 6.317], [9.475, 7.776, 6.886], [10.01, 9.372, 9.876], [9.92, 1.732, 9.887], [9.053, 6.798, 9.354], [4.799, 8.212, 2.26], [3.632, 5.97, 4.404], [6.374, 4.666, 7.946], [5.89, 0.6, 3.554]], "Zn": [[2.276, 10.687, 6.144], [3.898, 2.599, 6.611], [7.71, 1.799, 2.867], [4.236, 4.836, 0.374], [9.596, 7.699, 2.835], [4.804, 1.984, 1.194], [0.364, 8.683, 6.341], [7.156, 4.288, 1.164], [2.562, 8.442, 8.833], [10.012, 0.166, 2.741], [8.886, 6.137, 0.388], [3.962, 7.819, 4.013], [5.656, 3.247, 9.131], [3.559, 7.469, 0.848], [8.398, 4.975, 3.563], [2.701, 10.511, 0.716], [6.538, 7.497, 2.697], [1.145, 5.355, 1.224], [8.119, 0.834, 10.432], [0.067, 3.21, 3.684], [10.473, 6.301, 8.145], [3.088, 4.574, 3.198], [4.708, 10.193, 2.594], [0.643, 5.998, 4.385], [2.553, 6.625, 6.085], [7.146, 10.189, 4.457], [2.332, 1.492, 3.504], [0.349, 8.481, 0.52], [7.018, 3.719, 6.38], [8.859, 3.461, 9.066], [5.513, 9.534, 10.122], [5.201, 5.522, 5.496], [2.941, 5.491, 8.405], [1.458, 9.306, 3.705], [5.23, 2.453, 3.884], [2.367, 2.691, 9.876]], "Zr": [[8.394, 8.593, 8.726], [0.831, 3.484, 6.93], [6.877, 0.862, 7.693], [5.869, 6.392, 8.954], [0.284, 0.208, 8.964], [7.933, 7.219, 5.518], [10.197, 2.701, 0.948], [5.078, 8.622, 6.651], [9.729, 0.95, 5.949]]}}, "structure_relaxed_by_dft": {"cubic_cell_side_angstrom": 10.722, "positions_angstrom": {"O": [[8.759, 1.013, 1.419], [10.335, 2.811, 5.422], [6.278, 2.914, 2.15], [0.455, 1.486, 7.423], [2.734, 10.407, 2.734], [1.801, 0.834, 10.118], [7.151, 10.302, 9.315], [4.195, 3.049, 10.414], [1.406, 7.722, 4.87], [4.703, 0.073, 0.669], [0.448, 10.345, 5.168], [9.517, 6.425, 4.333], [1.588, 6.861, 8.013], [4.46, 8.991, 8.517], [2.647, 3.604, 8.047], [2.269, 8.68, 0.063], [1.052, 3.685, 0.196], [3.95, 6.446, 9.765], [6.084, 5.081, 10.531], [8.715, 0.625, 4.171], [5.087, 1.701, 7.787], [1.435, 5.009, 5.873], [0.006, 9.182, 2.354], [10.138, 4.367, 7.988], [5.216, 3.516, 5.465], [1.09, 4.661, 3.064], [7.347, 5.283, 5.224], [8.897, 4.153, 0.203], [5.875, 7.543, 4.921], [4.366, 6.532, 7.084], [1.489, 9.685, 7.695], [7.953, 8.497, 3.797], [7.677, 6.119, 2.055], [9.049, 3.392, 2.753], [3.614, 2.733, 2.752], [2.552, 1.749, 5.493], [0.567, 1.682, 2.505], [7.334, 2.288, 9.279], [6.918, 7.574, 7.392], [3.05, 5.743, 1.534], [7.942, 2.047, 6.486], [3.611, 9.243, 5.432], [10.517, 6.742, 1.231], [9.101, 10.494, 7.576], [6.737, 7.916, 10.033], [6.485, 10.075, 6.317], [9.466, 7.781, 6.882], [10.002, 9.336, 9.865], [9.895, 1.717, 9.874], [8.992, 6.769, 9.323], [4.795, 8.218, 2.255], [3.668, 5.956, 4.383], [6.386, 4.671, 7.937], [5.892, 0.613, 3.562]], "Zn": [[2.281, 10.682, 6.148], [3.887, 2.608, 6.606], [7.697, 1.797, 2.884], [4.241, 4.842, 0.393], [9.593, 7.683, 2.828], [4.799, 1.993, 1.195], [0.397, 8.639, 6.342], [7.155, 4.272, 1.16], [2.568, 8.43, 8.819], [9.985, 0.155, 2.726], [8.85, 6.147, 0.383], [3.948, 7.815, 4.002], [5.629, 3.251, 9.104], [3.563, 7.474, 0.844], [8.403, 4.974, 3.553], [2.684, 10.516, 0.73], [6.52, 7.484, 2.721], [1.134, 5.346, 1.203], [8.076, 0.857, 10.426], [0.068, 3.2, 3.684], [10.452, 6.295, 8.156], [3.076, 4.569, 3.189], [4.716, 10.198, 2.596], [0.654, 5.981, 4.372], [2.578, 6.581, 6.071], [7.144, 10.175, 4.458], [2.31, 1.493, 3.51], [0.364, 8.466, 0.518], [7.042, 3.721, 6.371], [8.84, 3.478, 9.051], [5.503, 9.531, 10.13], [5.223, 5.509, 5.486], [2.928, 5.485, 8.418], [1.451, 9.302, 3.704], [5.215, 2.465, 3.884], [2.374, 2.682, 9.861]], "Zr": [[8.379, 8.597, 8.715], [0.835, 3.467, 6.916], [6.857, 0.865, 7.689], [5.874, 6.388, 8.946], [0.275, 0.196, 8.963], [7.942, 7.217, 5.513], [10.18, 2.694, 0.94], [5.078, 8.616, 6.643], [9.723, 0.936, 5.95]]}}, "run_times": ["melt and quench on the learned potential PET-MAD-S 1.6 (with VASP's single points, to correct its pressure), 6 runs (99 atoms): 2,036 to 2,382 s each on 16 vCPUs (AMD EPYC, Intel Xeon).", "r²SCAN+rVV10 relaxation in VASP, 6 runs (99 atoms): 507 to 2,556 s each on 16 vCPUs (AMD EPYC, Intel Xeon).", "r²SCAN response to a field in VASP, 4 runs (99 atoms): 1,158 to 3,448 s each on 16 vCPUs (AMD EPYC, Intel Xeon).", "r²SCAN+rVV10 force constants in VASP, 4 runs (99 atoms): 1,119 to 1,823 s each on 16 vCPUs (AMD EPYC, Intel Xeon).", "r²SCAN+rVV10 elastic constants in VASP, 6 runs (99 atoms): 1,674 to 2,989 s each on 16 vCPUs (AMD EPYC, Intel Xeon).", "HSE06 levels in VASP, 4 runs (99 atoms): 203 to 335 s each on 16 vCPUs (AMD EPYC, Intel Xeon).", "r²SCAN optical spectrum in VASP, 4 runs (99 atoms): 1,136 to 2,339 s each on 16 vCPUs (AMD EPYC, Intel Xeon)."]}